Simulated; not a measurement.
{"formula": "Bi2Ge3O9", "space_group": "P6_3/m", "property": "relaxed structure and ground state", "method": {"name": "r²SCAN", "program": "VASP 6.6.1", "in_general": "The crystal is relaxed with density functional theory in VASP, a plane-wave PAW code, using r²SCAN, a meta-GGA functional, with spin. DFT starts from a learned potential's guess (PET-MAD or PET-OMat) where that lies near the starting structure, and from the starting structure too where the guess goes far. A few collinear magnetic orders are tried wherever a moment survives, and the relaxation keeps the starting symmetry unless such an order lowers it. All this is at 0 K, for perfectly ordered crystals, without zero-point energy, spin–orbit coupling, a Hubbard U or long-range dispersion forces. VASP gives the energies, forces and stresses, and our own optimiser moves the atoms and the cell, with the stress corrected for the finite cutoff.", "caveats": ["Spin–orbit coupling, which is left out, may narrow this gap. In our tests on 266 insulators with bismuth, pooled over methods from PBE and r²SCAN to hybrids and G₀W₀, it took 0.45 eV off the gap in the median, and up to 1.7."]}, "structure": {"cell": {"a": 7.006, "c": 9.928}, "sites": [["Bi", "4f", "1/3", "2/3", 0.0266], ["Ge", "6h", 0.2919, 0.0749, 0.25], ["O", "6h", 0.0667, 0.7993, 0.25], ["O", "12i", 0.0782, 0.65, 0.6028]], "relaxed_in": "r²SCAN", "starting_structure": "a measured one from the Crystallography Open Database", "before_relaxation": {"space_group": "P6_3/m", "cell": {"a": 7.006, "c": 9.786}, "sites": [["Bi", "4f", "1/3", "2/3", 0.0264], ["Ge", "6h", 0.2917, 0.0778, 0.25], ["O", "6h", 0.07, 0.803, 0.25], ["O", "12i", 0.082, 0.651, 0.605]]}}, "values": {"volume_Å3_per_atom": 15.07, "density_g_per_cm3": 6.14, "formation_energy_eV_per_atom": -1.634, "cohesive_energy_eV_per_atom": 4.59, "band_gap_eV": 3.64, "least_direct_gap_eV": 3.64, "magnetic_order": "none"}, "measured": ["Measured at an unlisted temperature: a = 7.006 Å and c = 9.786 Å (Zeitschrift für Kristallographie, 1979; COD 9008278). The relaxed volume is 1.4% larger. In the measured cell, the relaxed fractional coordinates put every atom within 0.04 Å of its measured place."], "notes_on_the_results": {"notes": ["Relaxed Bi₂Ge₃O₉: space group P6_3/m, 28 atoms in the primitive cell, 15.07 Å³ per atom, 6.14 g/cm³", "Neighbours: Bi has 6 O (3 at 2.16 and 3 at 2.72 Å) [BiO₃ trigonal pyramid]. Ge has 4 O (2 at 1.74, 1 at 1.76 and 1 at 1.78 Å) [GeO₄ tetrahedron, angles 101 to 114°]. O1 has 2 Ge at 1.76 and 1.78 Å (128° apart). O2 has 1 Ge at 1.74 Å and 2 Bi at 2.16 and 2.72 Å. The shortest Ge–Ge distance is 3.19 Å and Bi–Ge 3.60 Å.", "The strongest bonds, judged by their lengths, form layers, but the longer bonds between those, of which the shortest is Bi–O at 2.72 Å, add up to enough for the network to count as three-dimensional. They wouldn't if all were about 0.1 Å longer, so calling it three-dimensional says little about how firmly the layers hold.", "Formation energy: −1.634 eV per atom, from rhombohedral Bi (space group R-3m), Ge (space group Fd-3m) and O₂ molecules.", "Magnetism: no moments survive from a start with parallel spins.", "Band gap (r²SCAN): 3.64 eV, direct, at Γ. Spin–orbit coupling, which is left out, may narrow this gap. In our tests on 266 insulators with bismuth, pooled over methods from PBE and r²SCAN to hybrids and G₀W₀, it took 0.45 eV off the gap in the median, and up to 1.7."]}, "run_times": {"this_calculation": ["VASP, r²SCAN single point (28 atoms, 18 k-points, spin-polarised, light settings): 15 min on 4 vCPUs (Intel Xeon).", "The learned potential PET-OMat, finite-difference Hessian to precondition DFT's relaxation, 2 runs (28 atoms): 8 s each on 4 vCPUs (Intel Xeon).", "VASP, r²SCAN relaxation, 2 runs (28 atoms): 9.3 min (18 k-points, 4 steps) and 20 min (75 k-points, 5 steps) on 16 vCPUs.", "VASP, r²SCAN single point with band energies (28 atoms, 48 k-points, bands at 41 k-points): 8.4 min on 16 vCPUs (Intel Xeon).", "Together these used 11 vCPU-hours."]}}